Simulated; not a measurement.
{"formula": "Na3BeAlSi2O8", "space_group": "P2_12_12", "property": "surface energy and band edges", "of": {"face": "(0 0 1)", "termination": "BeO2, with 2 Na at 0.84 Å beneath it as cut"}, "method": {"name": "r²SCAN on a slab, with HSE06 for the band edges that are marked so", "program": "dft", "known_error": "In our tests on ten faces, ionisation energies were on average 0.4 eV off in HSE06 and 0.8 in r²SCAN, and up to 1.1 and 1.7 too low (MgO), and seven faces' affinities 0.3 and 0.4 eV off on average, and up to 0.9 and 1.2; the surface energy is untested."}, "notes": ["The band edges are the crystal's own, and leave out the face's states in the gap.", "The cut breaks 8.1 Be–O (1.62 Å) and 8.1 Na–O (2.29 Å) bonds per nm², for the two new faces together.", "The slab is bare and stoichiometric. A learned potential (PET-OMat) chose its cut and starting positions, from which r²SCAN relaxed it, with its middle held. A reconstruction may have been missed.", "The remaining notes are on the crystal's structure and ground state.", "The gap in r²SCAN is typically 20 to 30% too narrow, by our tests."], "caution": "Some of these results are doubtful; see the notes after them.", "values": {"surface_energy_J_per_m2": 1.55, "ionisation_energy_eV": 6.18, "electron_affinity_eV": 1.09, "ionisation_energy_hse06_eV": 7.0, "electron_affinity_hse06_eV": 0.78, "gap_at_face_eV": 3.51, "filled_surface_states_above_valence_top_eV": 0.59, "empty_surface_states_below_conduction_bottom_eV": 0.98, "tensile_surface_stress_averaged_over_directions_N_per_m": -1.2, "outer_atoms_move_out_from_slab_middle_A": {"Be": -0.67, "O": 0.12}}, "structure": {"cell": {"a": 6.843, "b": 7.173, "c": 7.282}, "sites": [["Na", "2a", 0, 0, 0.0332], ["Na", "4c", 0.2488, 0.213, 0.6765], ["Be", "2a", 0, 0, 0.4319], ["Al", "2b", 0, 0.5, 0.9648], ["Si", "4c", 0.2359, 0.8025, 0.7402], ["O", "4c", 0.0438, 0.6975, 0.8291], ["O", "4c", 0.0822, 0.1638, 0.2928], ["O", "4c", 0.174, 0.914, 0.5573], ["O", "4c", 0.2036, 0.4607, 0.1048]], "relaxed_in": "r²SCAN", "starting_structure": "a calculated one from the Materials Project", "slab": {"atoms": 90, "thickness_A": 21.8, "surface_cell": {"a": 6.84, "b": 7.17, "gamma": 90.0}}}, "ground_state": {"method": "r²SCAN", "program": "dft", "energy_above_hull_meV_per_atom": 0, "magnetic_order": "none"}, "notes_on_the_results": {"notes": ["Relaxing moves Na atoms by up to 1.2 Å, so the values are of a face that has rearranged, and may no longer end as it was cut."]}, "run_times": {"this_property": ["The learned potential PET-OMat, first guess at the structure, which DFT may not use (30 atoms): 28 s on 4 vCPUs (AMD EPYC).", "The learned potential PET-OMat, screening and relaxations of candidate slabs, 5 runs: from 5.2 min (at most 128 atoms, 1 face) to 34 min (at most 128 atoms, 12 faces) on 16 vCPUs (AMD EPYC), summing to 65 min.", "r²SCAN relaxation in a fixed cell (60 atoms, 6 k-points, cell with vacuum, 5 steps): 63 s on 4 vCPUs (Intel Xeon 6975P-C).", "r²SCAN relaxation in a fixed cell, 5 runs (cell with vacuum): from 11 s (60 atoms, 9 k-points, 5 steps) to 52 s (90 atoms, 9 k-points, 5 steps) on 16 vCPUs, summing to 2.9 min.", "r²SCAN single point, 6 runs: from 18 s (30 atoms, 30 k-points) to 46 s (60 atoms, 6 k-points, cell with vacuum) on 4 vCPUs (Intel Xeon), summing to 3.0 min.", "r²SCAN single point, 5 runs (cell with vacuum): from 13 s to 43 s (both of those: 90 atoms, 9 k-points) on 16 vCPUs, summing to 2.4 min.", "r²SCAN single point with band energies, 3 runs (90 atoms, cell with vacuum): from 30 s (6 k-points, bands at 14 k-points) to 97 s (9 k-points, bands at 16 k-points) on 16 vCPUs, summing to 3.1 min.", "r²SCAN single point with band energies (30 atoms, 3×3×3 k-mesh, bands at 1 k-point): 17 s on 4 vCPUs (Intel Xeon).", "HSE06 single point with band energies (30 atoms, 3×3×3 k-mesh, bands at 1 k-point): 35 s on 16 vCPUs (Intel Xeon).", "HSE06 single point, 2 runs (60 atoms, 4 k-points, cell with vacuum): 44 to 73 s each on 16 vCPUs (Intel Xeon).", "Together these used 20 vCPU-hours.", "These runs were for 3 cuts of its faces together."]}}